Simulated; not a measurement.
{"formula": "PtCu6Zn", "space_group": "P4/mmm", "property": "electric field gradients and quadrupole couplings", "method": {"name": "r²SCAN", "program": "dft", "known_error": "These runs use's own PAW data, which differ from the ground state's."}, "notes": ["The gradients are for atoms at rest. Vzz is the tensor's principal value of largest size. A coupling is the size of eQVzz/h, for the isotope's tabulated quadrupole moment Q (Stone, IAEA, INDC(NDS)-0833, 2021). A site's number counts its element's sites in the structure's order.", "Spin–orbit coupling is left out, which can move the gradients at and beside Pt. In our tests it moved some heavy elements' by next to nothing, and Bi's in Bi₂Se₃ by over half.", "We haven't compared a gradient at Pt with measurement, so the known error doesn't cover it."], "caution": "Some of these results are doubtful; see the notes after them.", "values": {"sites": {"Pt": {"Vzz_1e21_V_per_m2": 6.24, "asymmetry": 0.0, "Vzz_axis": "along c"}, "Cu1": {"Vzz_1e21_V_per_m2": -3.27, "asymmetry": 0.38, "isotope": "63Cu", "quadrupole_coupling_size_MHz": 17.4, "highest_NQR_line_MHz": 8.9}, "Cu2": {"Vzz_1e21_V_per_m2": 1.14, "asymmetry": 0.39, "isotope": "63Cu", "quadrupole_coupling_size_MHz": 6.04, "highest_NQR_line_MHz": 3.1}, "Zn": {"Vzz_1e21_V_per_m2": -1.72, "asymmetry": 0.0, "isotope": "67Zn", "quadrupole_coupling_size_MHz": 5.08, "highest_NQR_line_MHz": 1.52}}}, "structure": {"cell": {"a": 5.171, "c": 3.654}, "sites": [["Pt", "1a", 0, 0, 0], ["Cu", "2f", 0, 0.5, 0], ["Cu", "4k", 0.2543, 0.2543, 0.5], ["Zn", "1c", 0.5, 0.5, 0]], "relaxed_in": "r²SCAN", "starting_structure": "a calculated one from the Alexandria database"}, "ground_state": {"method": "r²SCAN", "program": "dft", "energy_above_hull_meV_per_atom": 45, "magnetic_order": "none"}, "notes_on_the_results": {"notes": ["By Löwdin's projections in the DFT code, Pt's d orbitals hold 9.28 electrons, and dxy + dx²−y² − (dxz + dyz)/2 − dz² is −0.02, with z along the axis of Vzz. These counts move charge from anions to cations, so they compare only between sites with like neighbours, and to about 0.03 electron. A positive imbalance makes Vzz more positive, but uneven p orbitals, which aren't counted, often outweigh it.", "The gradient at Pt is what is left of large parts that cancel.", "At Cu1, Cu2 and Zn, a coarser mesh of k-points may change the gradient by up to a quarter, or by 0.04 × 10²¹ V/m² where it is small."]}, "run_times": {"this_property": ["r²SCAN single point with electric field gradients (8 atoms, 3,872 k-points): 71 s on 4 vCPUs (Intel Xeon).", "r²SCAN single point with electric field gradients on a coarser k-mesh as a check (8 atoms, 1,728 k-points): 54 s on 4 vCPUs (Intel Xeon).", "r²SCAN single point (8 atoms, 882 k-points): 35 s on 4 vCPUs (AMD EPYC).", "Together these used 11 vCPU-minutes."]}}